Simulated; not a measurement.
{"formula": "Sr2Y2Sn2O", "space_group": "I4/mmm", "property": "optical response and colour of a metal", "method": {"name": "r²SCAN", "program": "dft", "known_error": "In our tests on 21 metals, its reflectance near 633 nm missed the measured one by 4 percentage points in the median, but by 19 to 28 in copper, TiN and AuAl₂, and in an earlier test by 38 in VN."}, "notes": ["The spectrum is that of independent particles, without local fields or spin–orbit coupling. The free electrons' damping isn't calculated, but taken as 0.1 eV. The transitions between bands are smeared by 0.1 eV, and their lifetimes, which would smooth peaks and dips, are left out.", "A reflectance is a flat surface's at normal incidence, and the colour is that of its mirror reflection in daylight. They and ε are means over polarisations. The film is free-standing and has that mean ε, and the sunlight is AM1.5G. The sphere is far smaller than the wavelength, and a value for a range is a mean over photon energy. The dip is the lowest clear local minimum from 390 to 750 nm, and its place is only rough."], "caution": "Some of these results are doubtful; see the notes after them.", "structure": {"cell": {"a": 4.763, "c": 17.395}, "sites": [["Sr", "4e", 0, 0, 0.1721], ["Y", "4c", 0, 0.5, 0], ["Sn", "4e", 0, 0, 0.3738], ["O", "2a", 0, 0, 0]], "relaxed_in": "r²SCAN", "starting_structure": "a guess, made by putting other elements into another crystal's structure, and relaxing or resizing it with learned potentials"}, "values": {"unscreened_plasma_energy_of_free_electrons_eV": null, "polarisation_of_plasmon_and_onset": "none, as they are those of the mean ε", "lowest_plasmon_eV": null, "interband_onset_eV": null, "reflectance_percent": {"450 nm": 44, "550 nm": 43, "633 nm": 35, "650 nm": 35}, "permittivity_at_633_nm": {"ε1": 8.5, "ε2": 9.5}, "dip_in_reflectance": {"wavelength_nm": 650, "reflectance_percent": 35}, "interband_ε2": {"0.5 eV": 14, "0.75 eV": 14, "1 eV": 10, "1.25 eV": 10, "1.5 eV": 12, "2 eV": 9.5, "3 eV": 7.5, "5 eV": 7.0}, "colour_CIELAB": {"L*": 70, "a*": -7, "b*": -1, "C*": 7}, "sunlight_absorbed_by_an_opaque_piece_percent": 60, "daylight_through_a_10_nm_film_percent": 32, "width_of_hyperbolic_range_eV": 0.0, "absorption_of_a_small_sphere_in_water_um2_per_um3": {"400 to 700 nm": 17, "700 to 1350 nm": 5.7}, "mean_interband_ε2_from_800_to_2500_nm": 12}, "ground_state": {"method": "r²SCAN", "program": "dft", "energy_above_hull_meV_per_atom": 0, "magnetic_order": "none"}, "notes_on_the_results": {"notes": ["In this method it is a semimetal, whose few free carriers depend on how the Fermi level is smeared. Their plasma energy comes out about 1.0 eV (1.2 across c and 0.3 along c), which is too rough to count as a value, and the plasmon gets none either.", "Up to 8 eV, the mean ε₂ of the transitions between bands has local peaks of 15 at 2.4 eV and 7.2 at 5.1 eV. It is already over 1 at 0.3 eV, the lowest energy that is looked at, so no onset is given.", "At 633 nm, depending on the polarisation, it reflects 33% across c and 40% along c, a contrast of 6 points by the unrounded values.", "Between 0.5 and 5 eV, a small sphere of it in water absorbs with its most prominent peak at 4.40 eV, where its cross-section for each volume is 62 μm² per μm³ and ε is −0.71 + 6.1i for the polarisation that absorbs most. The sphere's plasmon needs ε₁ near −3.5 and a small ε₂.", "From 3.97 eV to 4.24 eV, ε₁ is negative for one polarisation and positive for another, and that is the widest of several such stretches. But to count as hyperbolic it has to be larger in size than ε₂ in both, and no such range is 0.05 eV wide. Within that stretch it comes nearest at 4.08 eV, where ε is 1.1 + 7.5i across c and −1.1 + 7.5i along c.", "The remaining notes are on the crystal's structure and ground state.", "The ground state's bands, in r²SCAN, touch or overlap only slightly, and that functional can close a real gap."]}, "run_times": {"this_property": ["r²SCAN single point with independent-particle optics (7 atoms, 392 k-points, 75 empty bands): 13 min on 4 vCPUs (AMD EPYC)."]}}